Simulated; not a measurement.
{"formula": "Sc4Rh2In5", "space_group": "P2/m", "property": "optical response and colour of a metal", "method": {"name": "r²SCAN", "program": "dft", "known_error": "In our tests on 21 metals, its reflectance near 633 nm missed the measured one by 4 percentage points in the median, but by 19 to 28 in copper, TiN and AuAl₂, and in an earlier test by 38 in VN."}, "notes": ["The spectrum is that of independent particles, without local fields or spin–orbit coupling. The free electrons' damping isn't calculated, but taken as 0.1 eV. The transitions between bands are smeared by 0.1 eV, and their lifetimes, which would smooth peaks and dips, are left out.", "A reflectance is a flat surface's at normal incidence, and the colour is that of its mirror reflection in daylight. They and ε are means over polarisations. The film is free-standing and has that mean ε, and the sunlight is AM1.5G. The sphere is far smaller than the wavelength, and a value for a range is a mean over photon energy. The dip is the lowest clear local minimum from 390 to 750 nm, and its place is only rough.", "The lowest plasmon is taken as the first energy at which ε₁ rises through zero with an ε₂ under 2, or under 5 if that zero is sharp. The strongest peak of energy loss can lie far higher. Over 8 eV ε₁ often grazes zero, so the plasmon can be many eV wide, and another zero could have counted. Its energy hasn't been tested against measurement."], "values": {"unscreened_plasma_energy_of_free_electrons_eV": 3.86, "least_unscreened_plasma_energy_over_polarisations_eV": 2.9, "polarisation_of_plasmon_and_onset": "in the direction in which the crystal conducts best", "lowest_plasmon_eV": 12.38, "interband_onset_eV": null, "reflectance_percent": {"450 nm": 48, "550 nm": 53, "633 nm": 59, "650 nm": 60}, "permittivity_at_633_nm": {"ε1": -4.9, "ε2": 16}, "dip_in_reflectance": {"wavelength_nm": 410, "reflectance_percent": 47}, "interband_ε2": {"0.5 eV": 124, "0.75 eV": 52, "1 eV": 31, "1.25 eV": 24, "1.5 eV": 23, "2 eV": 15, "3 eV": 13, "5 eV": 7.9}, "plasmonic_quality_−ε1/ε2_at_633_nm": 0.32, "colour_CIELAB": {"L*": 78, "a*": 1, "b*": 5, "C*": 5}, "sunlight_absorbed_by_an_opaque_piece_percent": 37, "daylight_through_a_10_nm_film_percent": 29, "width_of_hyperbolic_range_eV": 0.0, "absorption_of_a_small_sphere_in_water_um2_per_um3": {"400 to 700 nm": 18, "700 to 1350 nm": 4.8}, "mean_interband_ε2_from_800_to_2500_nm": 43}, "structure": {"cell": {"a": 7.555, "b": 3.307, "c": 9.329, "beta": 95.25}, "sites": [["Sc", "2m", 0.2939, 0, 0.5614], ["Sc", "2m", 0.3171, 0, 0.1515], ["Rh", "2n", 0.4186, 0.5, 0.3577], ["In", "1b", 0, 0.5, 0], ["In", "2n", 0.0395, 0.5, 0.3322], ["In", "2n", 0.3369, 0.5, 0.8557]], "relaxed_in": "r²SCAN", "starting_structure": "a calculated one, made by putting other elements into a structure from the Materials Project or the Crystallography Open Database and relaxing it with the learned potential PET-OMat"}, "ground_state": {"method": "r²SCAN", "program": "dft", "energy_above_hull_meV_per_atom": 24, "magnetic_order": "none"}, "notes_on_the_results": {"notes": ["The free electrons' plasma energy is 3.86 eV (4.9 along b, 3.5 at 40° from a and 2.9 at 35° from c). The plasmon is given for light polarised in the direction in which the crystal conducts best. With the transitions between bands, the lowest plasmon lies at 12.38 eV, where that polarisation's ε₁ rises through zero and ε₂, with the free electrons' part, is 0.50.", "For light polarised in the direction in which the crystal conducts best, the ε₂ of the transitions between bands is already over 1 at 0.3 eV, the lowest energy that is looked at, so no onset is given. A clear window, in which it stays under 1 just above the plasmon, is looked for only where the plasmon lies under 5 eV.", "At 633 nm, by axis, ε is −8.9 + 10i along b, −4.6 + 20i at 42° from c and −1.3 + 17i at 37° from a. Depending on the polarisation, the reflectance runs from 52 to 66%, a contrast of 13 points by the unrounded values.", "The absorption of a small sphere of it in water has no strong, clear peak between 0.5 and 5 eV, but rises to 62 μm² per μm³ by 5 eV. The sphere's plasmon needs ε₁ near −3.5 and a small ε₂.", "From 2.64 eV to 3.95 eV, ε₁ is negative for one polarisation and positive for another, and that is the widest of several such stretches. But to count as hyperbolic it has to be larger in size than ε₂ in both, and no such range is 0.05 eV wide. Within that stretch it comes nearest at 3.08 eV, where ε is −2.4 + 13i at 24° from c and 2.4 + 14i at 19° from a."]}, "run_times": {"this_property": ["r²SCAN single point with independent-particle optics (11 atoms, 270 k-points, 171 bands, k·p interpolation between the k-points): 45 s on 16 vCPUs (AMD EPYC)."]}}